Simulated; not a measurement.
{"formula": "Co5PtS8", "space_group": "F-43m", "property": "lattice thermal conductivity", "of": {"temperature_K": 600}, "method": {"name": "the phonons' Boltzmann equation with three-phonon, four-phonon and isotope scattering but none by electrons or spins, and wave-like tunnelling between branches, on forces from r²SCAN", "program": "The DFT code, phono3py 4.13 and FourPhonon 1.3, with our own scripts for the force constants", "known_error": "In our test on six metals, against the lattice's part in published calculations that have the electrons' scattering, three came within 15% and three were about 2 to 4 times too high, and four carbides and nitrides that we checked for their high values were 4 to 9 times too high."}, "notes": ["The crystal is taken as perfectly ordered, and any mixing of its elements on one kind of site, as in a solid solution, would usually lower the conductivity, and greatly if their masses differ widely.", "The conductivity is a mean over directions, for the perfect lattice as it is at 0 K, whether or not that survives to this temperature.", "The force constants were fitted to the forces in 56 randomly displaced supercells, without the long-range forces of Born charges, which need a gap.", "The forces are those of the ferromagnetic state that was calculated, at 0 K. Heat that the spins carry is left out, and so is their scattering of phonons. That scattering would lower the lattice's part, above all where the spins are disordered.", "In r²SCAN the crystal has no gap, or one of under 0.1 eV. Heat that electrons carry, which is most of a good metal's, is left out, and so is their scattering of phonons. In our test, InAs, InSb and black phosphorus, whose calculated gaps are under 0.1 eV, came within 13% of their measured conductivities. Cu, TiC and θ-TaN came within 15% of the lattice's part in published calculations that have that scattering, but W was 4 times as high. Al was about 2 to 3.5 times as high as published even without it. TiN, HfN, TaC and NbC, which were checked for their high values, were 4 to 9 times as high as published lattice parts.", "The strongest bonds set the cubic forces' share, which says little of a loosely held atom.", "The carriers' medians are weighted by the heat that each mode carries, and that of the free path needn't be the product of the other two. These medians follow whichever modes still carry the heat, so more scattering can raise them.", "Branches are counted from the lowest at each wavevector.", "The phonons' mesh has 729 wavevectors, and a listed mode's share of the heat is that of all its equivalent wavevectors together. The modes nearest Γ also stand for the longer waves that the mesh misses, so their shares, and those of the lowest frequencies, depend on the mesh.", "Tunnelling between branches is in the conductivity, and is left out of the shares of the heat and of the medians.", "An element's sites are numbered in the order in which the structure lists them.", "The heat capacity and the diffusivity too are the vibrations' alone.", "The supercells' electrons are smeared by 0.2 eV, which weakens any anomaly that comes from the Fermi surface.", "Wavevectors q are in the reciprocal axes of the conventional cell.", "The values leave out spin–orbit coupling.", "The remaining notes are on the crystal's structure and ground state.", "Without a U, r²SCAN can turn an insulating sulfide or selenide with moments into a metal, as r²SCAN did GaV₄S₈ in our tests, though most such metals had no gap in HSE06 either.", "r²SCAN can give a metal moments that are too large, or that the real one lacks, and can choose the wrong order."], "caution": "Some of these results are doubtful; see the notes after them.", "structure": {"cell": {"a": 9.466}, "sites": [["Co", "4a", 0, 0, 0], ["Co", "16e", 0.625, 0.625, 0.625], ["Pt", "4c", 0.25, 0.25, 0.25], ["S", "16e", 0.3897, 0.3897, 0.3897], ["S", "16e", 0.8641, 0.8641, 0.8641]], "relaxed_in": "r²SCAN", "starting_structure": "a guess, made by putting other elements into another crystal's structure, and relaxing or resizing it with learned potentials"}, "values": {"conductivity_W_per_m_K": 5.0, "isotopically_pure_conductivity_W_per_m_K": 5.0, "conductivity_in_100_nm_grains_W_per_m_K": 3.3, "frequency_below_which_heat_is_carried_in_100_nm_grains_cm-1": {"50%": 67, "90%": 219}, "percent_of_heat_by_the_lowest_three_branches_in_100_nm_grains": 61, "lattice_thermal_diffusivity_mm2_per_s": 1.9, "isochoric_heat_capacity_MJ_per_m3_K": 2.64, "heat_carriers": {"median_free_path_nm": 36, "median_speed_km_per_s": 2.6, "median_lifetime_ps": 11, "percent_of_heat_capacity_that_carries_half_the_heat": 0.68}, "frequency_below_which_heat_is_carried_cm-1": {"50%": 50, "90%": 190}, "percent_of_heat_by_frequency_cm-1": {"0 to 25": 19, "25 to 50": 30, "50 to 75": 21, "75 to 100": 4, "100 to 125": 5, "125 to 150": 4, "150 to 175": 5, "175 to 200": 3, "200 to 225": 4, "225 to 250": 1, "over 250": 5}, "percent_of_heat_by_branch": {"1": 25, "2": 29, "3": 20, "4": 2, "5": 3, "6": 3, "7 to 42": 18}, "modes_that_carry_the_most_heat": [{"branch": 3, "at": "q = (1/9, 1/9, 1/9)", "equivalent_wavevectors": 8, "frequency_cm-1": 38, "speed_km_per_s": 5.4, "lifetime_ps": 34, "percent_of_heat": 8.3}, {"branch": 2, "at": "q = (1/9, 1/9, 1/9)", "equivalent_wavevectors": 8, "frequency_cm-1": 18, "speed_km_per_s": 2.6, "lifetime_ps": 97, "percent_of_heat": 5.4}, {"branch": 1, "at": "q = (1/9, 1/9, 1/9)", "equivalent_wavevectors": 8, "frequency_cm-1": 18, "speed_km_per_s": 2.6, "lifetime_ps": 97, "percent_of_heat": 5.4}, {"branch": 1, "at": "q = (2/9, 0, 0)", "equivalent_wavevectors": 6, "frequency_cm-1": 23, "speed_km_per_s": 2.9, "lifetime_ps": 84, "percent_of_heat": 4.1}, {"branch": 2, "at": "q = (2/9, 0, 0)", "equivalent_wavevectors": 6, "frequency_cm-1": 23, "speed_km_per_s": 2.9, "lifetime_ps": 84, "percent_of_heat": 4.1}, {"branch": 2, "at": "q = (2/9, 2/9, 0)", "equivalent_wavevectors": 12, "frequency_cm-1": 33, "speed_km_per_s": 2.9, "lifetime_ps": 42, "percent_of_heat": 3.4}, {"branch": 2, "at": "q = (1/3, 1/9, 1/9)", "equivalent_wavevectors": 24, "frequency_cm-1": 36, "speed_km_per_s": 2.6, "lifetime_ps": 28, "percent_of_heat": 3.4}, {"branch": 3, "at": "q = (2/9, 0, 0)", "equivalent_wavevectors": 6, "frequency_cm-1": 41, "speed_km_per_s": 5.2, "lifetime_ps": 21, "percent_of_heat": 3.3}], "heat_capacity_weighted_anharmonic_linewidth_percent_of_frequency": 1.5, "cubic_forces_at_classical_thermal_displacements_percent_of_harmonic": 24, "four_phonon_percent_of_heat_carrying_phonons_scattering": 8, "tunnelling_percent_of_conductivity": 6}, "ground_state": {"method": "r²SCAN", "program": "dft", "energy_above_hull_meV_per_atom": 51, "magnetic_order": "ferromagnetic"}, "notes_on_the_results": {"notes": ["Its phonons live so long that scattering by electrons, which is left out, may well dominate. So the conductivity may be several times too high, and fall too fast with temperature.", "The conductivity would be 8% higher without four-phonon scattering, and 1% lower in the relaxation-time approximation.", "Our own correction for the longest sound waves, which phono3py's mesh samples poorly, gives 14% of the conductivity.", "The grains' walls are taken to scatter every phonon. The conductivity in grains includes 0.32 W/(m K) of tunnelling, which was calculated again with the walls' scattering added to the modes' widths.", "Tunnelling isn't calculated again for the mean values without four-phonon scattering and with one isotope of each element, but is held at 0.32 W/(m K).", "By the fitted force constants, the lowest optical mode at Γ is 103 cm⁻¹, with 67% of its kinetic energy on Pt, 18% on Co (11% on Co2) and 15% on S; and the lowest mode of the waves that double the cell, at L, is 64 cm⁻¹, moving the atoms mostly across the wavevector, with 40% of its kinetic energy on Pt, 31% on S (19% on S1 and 12% on S2) and 30% on Co (26% on Co2). A mode can be low because its atoms are heavy, so these shares needn't show which atom is held most loosely.", "A separate calculation of its harmonic spectrum, by frozen waves, found no imaginary mode at its own wavevectors."]}, "run_times": {"this_property": ["Drawing of randomly displaced supercells: 1 s on 4 vCPUs (AMD EPYC).", "r²SCAN single point, 60 runs (spin-polarised): from 33 s (42 atoms, 36 k-points) to 3.1 min (70 atoms, 50 k-points) on 16 vCPUs (AMD EPYC), summing to 84 min.", "phono3py and FourPhonon, phonon Boltzmann transport with three-phonon scattering and randomly sampled four-phonon processes, after a fit of force constants to given forces (14 atoms, 729 three-phonon q-points): 87 s on 16 vCPUs (AMD EPYC).", "Together these used 23 vCPU-hours."]}}